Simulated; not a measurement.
{"material": "A free film of rock salt (Fm-3m) MgO with (110) faces, 12 layers of cations thick, at its crystal's own lattice, bare", "series": ["A free film of rock salt (Fm-3m) MgO with (110) faces, at its crystal's own lattice, bare. What changes is the thickness.", "A free film of a compound in the phase rock salt (Fm-3m) with (110) faces, 12 layers of cations thick, at its crystal's own lattice, bare. What changes is the compound."], "method": "Plane-wave PAW DFT in VASP 6.6.1, with static nuclei and a 600 eV cutoff, on a neutral periodic film of Mg12O12 with 14 Å of vacuum and a dipole correction. It was cut from the crystal's r²SCAN+rVV10 structure (indexed on a cell of 4.187, 4.187 and 4.187 Å at 90.0°, 90.0° and 90.0°), with a face of 2.961 × 4.187 Å at 90.0°. Energies are on a 5×2 k-mesh that is shifted off Γ. Levels are on a 6×4 one with Γ, which can miss a band's edge, and so are HSE06's energies, as differences from r²SCAN+rVV10's. One-shot HSE06 is HSE06's energy and levels on r²SCAN+rVV10's orbitals, without self-consistency. There is no vibrational energy, substrate or electrode. The learned potential PET-MAD, with an electrostatic term of ours, relaxed 124 arrangements of a face on 1 cut between the layers of cations, with the inside held, and then 10 whole films. With its steps, r²SCAN+rVV10 relaxed 1 structure. No larger cell was searched, and no other phase unless the film fell into it. Every atom was free, with no symmetry. The other functionals' values are single points on that structure and on its crystal's. By our own marks, a film keeps its phase if at most a twentieth of its middle layers' bonds break, as few are new, and as vectors they lie within 0.35 Å of the crystal's on average. A bond that moves by over 1.2 Å counts as broken.", "known_errors": ["r²SCAN+rVV10's bare surface energies, as means over Wulff shapes, against 17 measured on oxides, nearly all by calorimetry on powders: 28% off on average (our mark is 25%), and 7 are too large in size; the changes between them are 79% off (mark 50%), and 37 of 49 go the right way. This missed our marks. The measurements disagree too: monoclinic ZrO2 has 3.45 J/m² by its heat of solution (Radha et al., 2009), and 1.93 by that of adsorbing water (Drazin and Castro, 2015).", "r²SCAN+rVV10's shifts of the outer atoms, against 18 from diffraction on TiO2, Al2O3, MgO and ZnO: 64% off on average (our mark is 40%), and 12 are too large in size; 16 of 18 have the right sign. This missed our marks.", "The crystals' ionisation energies in HSE06, one-shot or self-consistent, against 9 from photoemission on oxides and GaN: 7% off on average (our mark is 10%), and 3 are too large in size; the changes between them are 71% off (mark 50%), and 24 of 27 go the right way. This missed our marks.", "A search with twice the effort, from another seed, found a lower form, by over 0.02 J/m², in 0 of 40 bare films that keep their phase. The largest gain was 0.00 J/m², or 0% of their mean surface energy.", "The records give the forms so found, but a film with no such start may have missed as much.", "In PBEsol, Quantum ESPRESSO's energies for each area differ from VASP's by 1.1% on average, in 82 of our bare films.", "On average over the 12 of our bare MgO films that had both, one-shot HSE06 differs from self-consistent HSE06 by 0.3% in the energy for each area, +0.18 eV (+3.1%) in the ionisation energy and +0.05 eV (+1.3%) in the gap."], "thickness_at_the_crystal's_density_nm": 1.78, "r²SCAN+rVV10_phase": "Of the 36 bonds that its middle has as cut, it has broken 0, and it has made 0 new. As vectors they lie 0.01 Å from the crystal's. The coordination there is 6.0. So it keeps its phase.", "energies": {"about": "The film's energy over that of its crystal, for the area of its two faces, so it's their mean.", "surface_energy_J_per_m2": {"r²SCAN+rVV10": 2.705, "r²SCAN": 2.52, "PBEsol": 2.366, "LDA": 2.549, "one-shot HSE06": 2.411, "spread_as_percent_of_the_main_value": 13}, "the_compound's_usual_phase": "rock salt (Fm-3m)", "the_film's_energy_over_that_phase's_crystal_meV_per_cation": {"r²SCAN+rVV10": 348.8, "r²SCAN": 324.9, "PBEsol": 305.1, "LDA": 328.6, "one-shot HSE06": 310.8}}, "r²SCAN+rVV10_stress": {"about": "The film's stress beyond its crystal's, as the mean of its two faces. It's positive where a face would shrink, and x is along the cell's first axis.", "surface_stress_N_per_m": {"xx": -4.77, "yy": 6.93, "xy": 0.0}}, "levels_eV": {"the_top's_vacuum_over_the_bottom's": {"r²SCAN+rVV10": 0.0, "r²SCAN": 0.0, "PBEsol": 0.0, "LDA": 0.0}, "about_the_edges": "Against the vacuum beside each face. The film's own edges are its last filled and first empty levels, wherever in the film they lie. The crystal's edges are those of the bulk, placed by the mean potential at the middle layers' cations, so they leave out surface states and confinement.", "the_film's_own_edges": {"r²SCAN+rVV10": {"top": {"ionisation_energy": 4.86, "electron_affinity": 2.19}, "bottom": {"ionisation_energy": 4.86, "electron_affinity": 2.19}, "gap": 2.67}, "one-shot HSE06": {"top": {"ionisation_energy": 5.7, "electron_affinity": 2.1}, "bottom": {"ionisation_energy": 5.69, "electron_affinity": 2.1}, "gap": 3.6}}, "the_crystal's_edges": {"r²SCAN+rVV10": {"top": {"ionisation_energy": 5.84, "electron_affinity": 0.09}, "bottom": {"ionisation_energy": 5.84, "electron_affinity": 0.09}, "gap": 5.75}, "one-shot HSE06": {"top": {"ionisation_energy": 6.62, "electron_affinity": 0.02}, "bottom": {"ionisation_energy": 6.62, "electron_affinity": 0.02}, "gap": 6.6}}}, "r²SCAN+rVV10_structure": {"about": "Coordinations are Hoppe's effective ones, with their weighted bond lengths. An anion's charge is Bader's, with its hydrogens'. A face's anions are those down to 1.2 Å under its outer layer of cations.", "space_group_within_0.05_A": "Pmmn", "its_cut_leaves_two_like_faces": true, "the_crystal": {"coordination": 6.0, "bond_A": 2.093, "bader_charge_e": 1.67, "anions": ["1 O on 6 cations at 2.09 Å, -1.67 e"]}, "layers_of_cations_from_the_top": {"coordination": [3.9, 5.9, 6.0, 6.0, 6.0, 6.0, 6.0, 6.0, 6.0, 6.0, 5.9, 3.9], "bond_A": [2.038, 2.077, 2.096, 2.092, 2.094, 2.093, 2.093, 2.094, 2.092, 2.096, 2.077, 2.038], "bader_charge_e": [1.65, 1.66, 1.67, 1.67, 1.67, 1.67, 1.67, 1.67, 1.67, 1.67, 1.66, 1.65]}, "spacings_between_them_A": [1.283, 1.576, 1.446, 1.495, 1.474, 1.485, 1.474, 1.495, 1.446, 1.576, 1.283], "their_changes_from_the_crystal's_percent": [-13.3, 6.4, -2.3, 1.0, -0.4, 0.3, -0.4, 1.0, -2.3, 6.4, -13.3], "each_face's_anions_and_any_foreign_ones_inside": {"top": ["1 O on 4 cations at 2.06 Å, -1.64 e"], "bottom": ["1 O on 4 cations at 2.05 Å, -1.64 e"]}, "cell_A": [[2.961, 0.0, 0.0], [0.0, 4.187, 0.0], [0.0, 0.0, 30.2]], "fractional_positions": {"O": "0.0014 0.5017 0.7682; 0.5014 0.0017 0.7211; 0.0014 0.5017 0.6714; 0.5016 0.0016 0.6226; 0.0017 0.5015 0.5735; 0.5019 0.0014 0.5245; 0.0019 0.5013 0.4755; 0.5019 0.0012 0.4265; 0.0019 0.5012 0.3774; 0.5018 0.0011 0.3286; 0.0018 0.5011 0.2789; 0.5019 0.0010 0.2318", "Mg": "0.0014 0.0017 0.7654; 0.5014 0.5017 0.7229; 0.0014 0.0016 0.6708; 0.5015 0.5016 0.6229; 0.0017 0.0015 0.5734; 0.5019 0.5014 0.5246; 0.0020 0.0013 0.4754; 0.5019 0.5012 0.4266; 0.0018 0.0011 0.3771; 0.5018 0.5011 0.3292; 0.0018 0.0010 0.2771; 0.5018 0.5010 0.2346"}}, "run_times": ["a crystal's r²SCAN+rVV10 relaxation in VASP, with steps from PET-MAD (2 atoms): 89 s on 8 vCPUs (AMD EPYC).", "a search of the faces with the learned potential PET-MAD, 2 runs (24 atoms): 59 to 73 s each on 16 vCPUs (AMD EPYC).", "a film's r²SCAN+rVV10 relaxation in VASP, with steps from PET-MAD (24 atoms): 229 s on 16 vCPUs (Intel Xeon).", "a film's single points in VASP, in r²SCAN+rVV10, r²SCAN, PBEsol and the LDA, with Bader's charges by critic2 (24 atoms): 304 s on 16 vCPUs (AMD EPYC).", "a film's one-shot HSE06 single point in VASP, after one in r²SCAN+rVV10 (24 atoms): 211 s on 16 vCPUs (Intel Xeon).", "a crystal's single points in VASP, in r²SCAN+rVV10, r²SCAN, PBEsol and the LDA, with Bader's charges by critic2, 2 runs (2 atoms): 75 to 153 s each on 8 vCPUs (AMD EPYC, Intel Xeon).", "a crystal's one-shot HSE06 single point in VASP, after one in r²SCAN+rVV10, 2 runs (2 atoms): 71 to 81 s each on 8 vCPUs (AMD EPYC)."]}